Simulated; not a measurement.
{"formula": "CePtH5", "space_group": "Imm2", "property": "magnetic ground state among collinear orders", "method": {"name": "r²SCAN", "program": "dft", "known_error": "On compounds of Ce, Yb and the actinides in our tests, it told rightly whether a magnet has a net moment or is an antiferromagnet in 29 of 41, and gave moments to 30 of 43 that have no magnetic order. Its competing phases and elements may have used any of our builds. Put on one zero, their energies agreed within 0.13 meV per atom in nine of ten, but about one magnetic run in fifty ended in another state."}, "notes": ["The moments are spins alone, and a site's is that within a sphere whose radius is about 0.4 of its atom's shortest bond.", "The values with spin–orbit coupling rest on a further run, with no atom moved and the spins started along c. All the others leave it out. A small change in Ce's spin doesn't show that the coupling matters little.", "r²SCAN leaves the 4f electron of trivalent Ce at the Fermi level, which can make an insulator a metal. A partly filled 4f shell has several states in r²SCAN, and a calculation can end in one that is up to 0.1 eV per atom above the lowest.", "Beside the open 4f shell of trivalent Ce, Eu or Yb, the gap in r²SCAN usually opens at the 4f levels, and was 4 to 8 times too narrow in our tests on five oxides.", "The moment on Ce is the spin alone, without the orbital moment, which opposes the spin and is usually larger."], "caution": "Some of these results are doubtful; see the notes after them.", "values": {"magnetic_order": "antiferromagnetic", "kind_of_order_is_decided_in_this_method": true, "net_moment_μB_per_formula_unit": 0.0, "site_moments_μB": {"Ce": [0.98, -0.98]}, "with_spin_orbit": {"sizes_of_spin_moments_μB": {"Ce": 0.97}}, "without_it_on_the_same_k_points": {"sizes_of_spin_moments_μB": {"Ce": 0.98}}, "list_of_orders": [{"order": "the ground state's order (spins opposed in all of the Ce–Ce pairs at 4.56 Å, 3/5 at 4.69 Å and none at 6.71 Å)", "energy_meV_per_magnetic_atom": -4.2}, {"order": "spins opposed in all of the Ce–Ce pairs at 4.56 Å, 3/5 at 4.69 Å and all at 6.71 Å", "energy_meV_per_magnetic_atom": -4.1}, {"order": "spins opposed in none of the Ce–Ce pairs at 4.56 Å, 3/5 at 4.69 Å and all at 6.71 Å", "energy_meV_per_magnetic_atom": -3.4}, {"order": "spins opposed in all of the Ce–Ce pairs at 4.56 Å, 2/5 at 4.69 Å and none at 6.71 Å", "energy_meV_per_magnetic_atom": -1.7}, {"order": "parallel spins", "energy_meV_per_magnetic_atom": 0}]}, "structure": {"cell": {"a": 4.563, "b": 6.71, "c": 4.7}, "sites": [["Ce", "2a", 0, 0, 0], ["Pt", "2b", 0, 0.5, -0.0115], ["H", "2b", 0, 0.5, 0.3669], ["H", "8e", 0.2377, 0.1665, 0.468]], "relaxed_in": "r²SCAN", "starting_structure": "a guess, made by putting other elements into another crystal's structure, and relaxing or resizing it with learned potentials"}, "ground_state": {"method": "r²SCAN", "program": "dft", "energy_above_hull_meV_per_atom": 0}, "notes_on_the_results": {"notes": ["By their coarse meshes of k-points, the list's energies can be several meV off.", "Spins are opposed in all of the Ce–Ce pairs at 4.56 Å and in 3/5 at 4.69 Å. The spins form alternating (101) layers, 3.3 Å apart.", "This is the lowest state found from 12 collinear starts. The list's distances and energies, per Ce, are from rougher runs with fewer k-points, on the structure relaxed from parallel spins. With the full k-points, and relaxed only where that promised a gain, this state lies 4.4 meV per Ce below parallel spins. Relaxing this order promised next to no gain, so its structure is the one to which the parallel start relaxed. The list leaves out further states, from −1.5 up."]}}